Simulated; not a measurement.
{"formula": "TlSrBr3", "space_group": "P2_1/m", "property": "spin–orbit splittings at the band edges", "method": {"name": "r²SCAN with spin–orbit coupling", "program": "dft", "known_error": "In our tests on 11 semiconductors with no atom heavier than tellurium, r²SCAN's split-off energies were typically 5% under the measured ones (in Carrier and Wei, arXiv:cond-mat/0403409), while its gaps are usually too narrow, and its spin splittings have had only one test against measurement (Sakano et al., arXiv:1205.3005)."}, "notes": ["The bands, and so the gap, were made self-consistent with spin–orbit coupling, with no atom moved.", "The crystal has an inversion, which with time reversal keeps every level twofold, so no band's spins are split.", "Coordinates of k are in the reciprocal axes of the conventional cell.", "The remaining notes are on the crystal's structure and ground state.", "Without spin–orbit coupling, the gap in r²SCAN+rVV10 of a halide of Tl or Pb is typically about 10% too narrow.", "With spin–orbit coupling a gap in r²SCAN+rVV10 is usually too narrow, so it needn't be nearer the real one than the gap without."], "caution": "The crystal's structure or ground state is in some doubt; see the notes after the results.", "values": {"r²SCAN_gap_without_the_coupling_eV": 3.97, "r²SCAN_gap_with_the_coupling_eV": 3.76, "valence_top_at": "near k = (0, 0.29, 0.5)", "conduction_bottom_at": "zone-boundary point k = (0, 0, 0.5)", "valence_spin_splitting_meV": 0, "valence_spin_splitting_coefficient_α_eV_Å": 0, "conduction_spin_splitting_meV": 0, "conduction_spin_splitting_coefficient_α_eV_Å": 0}, "structure": {"cell": {"a": 9.145, "b": 4.493, "c": 8.845, "beta": 93.61}, "sites": [["Tl", "2e", 0.2106, 0.25, 0.3822], ["Sr", "2e", 0.3326, 0.25, 0.8424], ["Br", "2e", 0.0324, 0.25, 0.6975], ["Br", "2e", 0.6069, 0.25, 0.3716], ["Br", "2e", 0.6697, 0.25, 0.9189]], "relaxed_in": "r²SCAN+rVV10", "starting_structure": "a calculated one from the Alexandria database"}, "ground_state": {"method": "r²SCAN+rVV10", "program": "dft", "energy_above_hull_meV_per_atom": 64, "magnetic_order": "none"}, "notes_on_the_results": {"notes": ["Without the coupling, neither edge is a threefold level that lies clear of the other bands, so no split-off energy is given.", "The remaining notes are on the crystal's structure and ground state.", "Another structure of this formula, one built by analogy with a form of TlCaBr₃, in space group Cmcm, lies 33 meV per atom below the crystal."]}, "run_times": {"this_property": ["r²SCAN single point, 2 runs (10 atoms): 8 s (24 k-points) and 23 s (108 k-points) on 4 vCPUs (Intel Xeon).", "r²SCAN single point with band energies (10 atoms, 24 k-points, bands at 86 k-points): 12 s on 16 vCPUs (Intel Xeon).", "r²SCAN single point with band energies, 3 runs (10 atoms, 24 k-points): from 14 s (bands at 26 k-points) to 28 s (bands at 32 k-points) on 4 vCPUs (Intel Xeon), summing to 57 s.", "r²SCAN+SOC single point with band energies (10 atoms, 24 k-points, with a search for the band edges over many further k-points): 20 s on 16 vCPUs (Intel Xeon).", "Together these used 14 vCPU-minutes."]}}